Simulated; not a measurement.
{"material": "amorphous SiO₂/largely crystalline HfO₂ with an oxide layer of Ag", "family": "dipole layers between amorphous silica and largely crystalline hafnia", "design": {"dopant": "Ag", "codopant": null, "share": 50}, "added_cations_1e14_per_cm2": {"Ag": 7.26}, "method": "Learned potentials made this structure. NEP89 quenched the two films, and PET-MAD relaxed them, and then, with every mass set to 25 u, melted the middle of the stack at 5000 K, held it at 3200 K for 4.5 ps, cooled it to 1400 K in 9 ps and then to 100 K, and relaxed it. r²SCAN at 500 eV (PAW, Γ point, dipole correction) then relaxed it for up to 12 steps, towards 0.12 eV/Å. Atoms tagged 0 stayed where the potentials put them, and those tagged 2 moved as one body. The undoped stacks' and crystalline oxides' values were calculated beforehand in the DFT code, with the same PAW files. A threshold shift is the vacuum step of a blank, which is the same stack with a layer of HfO₂, less this stack's.", "check_against_measurements": "This method missed its check: for six elements, differences between mean shifts were 0.32 V off, where 0.25 was allowed and predicting no change gives 0.44. That supports a large change's direction, and not its size. The other quantities are unchecked. No measured shift was compared for Ag.", "limits": "There is no silicon channel, gate metal or fixed charge, and the layer was put at the interface by hand. The potentials have no explicit long-range electrostatics. PET-MAD's energies favour large dipoles more than r²SCAN's do, so it probably exaggerates differences between layers. The slab's free faces can set its gap. The melt's height is fixed by an assumed volume for each oxide, which the added thickness mostly repeats.", "note": "This is one small glass. Its step scatters from glass to glass by 0.6 to 1.2 V, depending on the layer, so only the mean of many is a prediction. A state's shares are as the DFT code divides it among the atoms, and another division would give other shares.", "zero_of_the_shifts": "The blank only adds HfO₂ to HfO₂, which should shift nothing, yet its vacuum step lies 0.26 ± 0.05 V from that of the stack with no layer, for an unknown cause. So the zero of these shifts is unsure by about that much, and those from the blank were mostly more negative than the measured ones.", "threshold_shift_of_all_cells_V": {"mean": -0.943, "standard_error": 0.082, "cells": 121, "mean_from_the_stack_with_no_layer": -0.669}, "r2SCAN": {"vacuum_step_hafnia_less_silica_eV": 0.528, "slab_gap_eV": 2.195, "highest_filled_state_shares": {"O": 0.49, "Si": 0.0, "Hf": 0.03, "Ag": 0.48}, "lowest_empty_state_shares": {"O": 0.45, "Si": 0.12, "Hf": 0.02, "Ag": 0.41}, "threshold_shift_V": -0.982, "largest_force_left_eV_per_angstrom": 0.07, "dopants": {"Ag": {"effective_coordination_number": 2.73, "oxygen_bond_angstrom": 2.247, "share_of_its_oxygens_on_Si": 0.59, "share_of_its_oxygens_on_Hf": 0.71}}, "Si_O_Si_bridges": 41, "oxygens_on_one_Si": 13, "O_O_bonds": 0}, "structure_from_the_learned_potentials": {"cell_angstrom": [10.5, 10.5, 29.0], "elements": "O O Si Si Si O O O Si O O Si O O Si O Si O Si Si O O O O O Si O Si O O O O Si O Si Si O O Si O O O O Si O O O O O O Si O O Si O O O O O O Si O Si O Si Si O O O Si Si O O O O O O O Hf O O Hf O Hf O Hf Hf O Hf O Hf Hf O O Hf O O O Hf O O O O O O Hf O O Hf O O Hf O O Hf O Hf O Hf O Hf Hf Hf O Hf O Hf O O O Hf O O O O O O O O O Hf O O Hf Ag Ag O O Ag Ag Ag Ag O Ag O Ag", "tags": "111000111001100110111010000111100000001000100111101011110011111010111000221111211121221112211211222122211221112111112111122122111212121122111112111111111111", "positions_angstrom": [[3.597, 8.767, 9.834], [9.143, 0.674, 10.853], [1.12, 6.49, 12.317], [5.177, 0.056, 7.072], [10.236, 8.836, 7.458], [8.065, 0.122, 8.771], [5.634, 5.259, 16.284], [1.162, 0.362, 10.856], [5.705, 10.25, 12.578], [1.141, 4.42, 7.852], [4.697, 5.555, 5.891], [1.322, 3.346, 11.894], [6.839, 4.374, 14.077], [2.021, 5.082, 5.487], [1.091, 3.98, 6.285], [2.375, 3.185, 13.085], [7.58, 5.831, 13.815], [6.965, 6.523, 7.035], [8.951, 9.868, 9.895], [4.737, 4.821, 9.646], [1.771, 6.67, 9.699], [5.476, 10.496, 8.635], [10.293, 7.142, 11.615], [4.266, 1.364, 6.673], [8.49, 2.088, 7.042], [3.159, 6.142, 6.017], [2.283, 10.496, 5.701], [4.577, 10.068, 9.909], [1.022, 4.938, 11.792], [1.833, 2.749, 10.446], [8.372, 6.607, 9.554], [9.384, 10.019, 6.662], [2.674, 8.983, 6.215], [4.204, 9.258, 6.793], [2.622, 1.268, 6.685], [8.585, 3.684, 6.698], [8.774, 4.814, 7.879], [2.877, 6.382, 7.604], [2.16, 1.254, 9.907], [6.706, 0.15, 6.466], [2.934, 7.616, 5.333], [1.292, 8.655, 7.047], [1.29, 6.715, 13.899], [8.154, 0.487, 7.193], [1.854, 2.555, 6.107], [8.357, 8.72, 10.901], [3.186, 4.472, 9.316], [4.633, 9.492, 13.404], [6.722, 0.85, 13.0], [9.471, 7.399, 7.265], [5.826, 3.958, 15.348], [7.084, 4.106, 6.108], [8.894, 5.724, 14.748], [10.417, 0.822, 11.864], [5.725, 9.84, 11.035], [6.568, 6.98, 14.373], [10.009, 3.853, 5.852], [5.543, 4.683, 8.255], [7.926, 6.275, 12.241], [5.531, 3.86, 10.624], [8.745, 7.121, 11.073], [4.519, 6.38, 10.223], [9.882, 5.083, 15.91], [2.164, 1.002, 8.245], [3.168, 7.293, 10.358], [2.068, 5.464, 8.668], [0.017, 2.413, 12.215], [3.674, 0.834, 10.35], [4.449, 3.484, 14.63], [8.352, 6.4, 7.897], [6.032, 5.204, 6.781], [10.206, 9.215, 9.038], [9.392, 3.389, 22.022], [1.887, 10.25, 21.403], [2.688, 5.216, 19.707], [1.85, 9.056, 16.321], [4.911, 6.714, 18.206], [1.812, 1.65, 15.523], [3.329, 8.65, 21.852], [2.883, 5.3, 16.062], [5.196, 3.861, 18.909], [1.963, 7.092, 15.803], [9.971, 8.733, 23.667], [5.974, 3.855, 20.819], [1.917, 1.655, 23.328], [3.098, 1.613, 21.665], [2.047, 1.538, 17.458], [9.154, 4.331, 17.156], [2.388, 3.52, 15.075], [4.146, 3.432, 21.818], [8.704, 1.47, 21.817], [0.03, 10.32, 19.532], [0.031, 8.358, 19.4], [6.828, 4.806, 22.562], [5.934, 0.093, 20.713], [7.848, 4.276, 20.08], [9.783, 7.083, 21.781], [7.23, 7.796, 23.593], [5.954, 6.67, 22.642], [4.109, 7.997, 16.126], [9.898, 10.225, 21.527], [1.522, 3.605, 21.529], [1.998, 8.701, 23.482], [4.281, 1.418, 19.883], [2.599, 7.229, 11.892], [0.644, 6.976, 23.242], [1.741, 6.865, 21.543], [9.396, 1.649, 19.94], [6.09, 7.462, 19.671], [7.276, 7.583, 17.941], [1.91, 5.08, 23.551], [3.723, 5.123, 18.012], [6.913, 9.249, 16.048], [3.34, 3.095, 17.273], [5.954, 7.29, 16.367], [5.269, 9.243, 18.843], [8.737, 5.293, 21.783], [7.525, 9.212, 20.007], [9.57, 3.62, 18.989], [0.146, 6.424, 16.477], [1.161, 6.751, 19.591], [3.041, 5.226, 21.843], [0.529, 3.438, 23.222], [5.131, 5.823, 20.815], [8.4, 8.593, 22.188], [9.913, 1.473, 23.51], [7.45, 9.712, 18.007], [10.282, 5.261, 19.842], [6.706, 2.006, 21.246], [7.397, 10.386, 22.186], [3.336, 8.958, 18.033], [9.934, 5.264, 23.563], [9.337, 10.294, 17.871], [5.414, 8.441, 21.405], [7.467, 6.903, 21.151], [2.994, 8.273, 19.92], [3.959, 6.816, 22.903], [4.325, 0.074, 22.09], [0.495, 4.142, 15.223], [0.7, 2.603, 18.355], [5.11, 2.007, 18.047], [1.808, 10.394, 18.628], [6.672, 0.949, 18.696], [0.705, 10.323, 23.116], [6.449, 0.817, 15.359], [9.87, 8.422, 16.871], [2.286, 7.013, 17.882], [6.225, 2.733, 16.352], [0.826, 9.942, 14.755], [4.762, 3.599, 12.51], [3.692, 10.487, 15.081], [7.063, 2.269, 11.084], [3.924, 0.478, 17.291], [8.514, 9.601, 14.474], [10.148, 10.373, 13.114], [4.457, 7.139, 13.384]]}, "structure_after_r2SCAN": {"cell_angstrom": [10.5, 10.5, 29.0], "elements": "O O Si Si Si O O O Si O O Si O O Si O Si O Si Si O O O O O Si O Si O O O O Si O Si Si O O Si O O O O Si O O O O O O Si O O Si O O O O O O Si O Si O Si Si O O O Si Si O O O O O O O Hf O O Hf O Hf O Hf Hf O Hf O Hf Hf O O Hf O O O Hf O O O O O O Hf O O Hf O O Hf O O Hf O Hf O Hf O Hf Hf Hf O Hf O Hf O O O Hf O O O O O O O O O Hf O O Hf Ag Ag O O Ag Ag Ag Ag O Ag O Ag", "tags": "111000111001100110111010000111100000001000100111101011110011111010111000221111211121221112211211222122211221112111112111122122111212121122111112111111111111", "positions_angstrom": [[3.532, 8.837, 9.777], [9.2, 0.721, 10.816], [1.138, 6.554, 12.289], [5.177, 0.056, 7.072], [10.236, 8.836, 7.458], [8.065, 0.122, 8.771], [5.702, 5.445, 16.207], [1.213, 0.399, 10.855], [5.729, 10.237, 12.54], [1.141, 4.42, 7.852], [4.697, 5.555, 5.891], [1.352, 3.408, 11.876], [6.912, 4.51, 14.024], [2.021, 5.082, 5.487], [1.091, 3.98, 6.285], [2.427, 3.268, 13.049], [7.634, 5.972, 13.776], [6.965, 6.523, 7.035], [8.972, 9.906, 9.895], [4.747, 4.9, 9.641], [1.75, 6.696, 9.657], [5.476, 10.496, 8.635], [10.324, 7.211, 11.569], [4.266, 1.364, 6.673], [8.49, 2.088, 7.042], [3.159, 6.142, 6.017], [2.283, 10.496, 5.701], [4.568, 10.087, 9.904], [1.036, 4.998, 11.762], [1.854, 2.791, 10.426], [8.38, 6.64, 9.535], [9.384, 10.019, 6.662], [2.674, 8.983, 6.215], [4.204, 9.258, 6.793], [2.622, 1.268, 6.685], [8.585, 3.684, 6.698], [8.774, 4.814, 7.879], [2.877, 6.382, 7.604], [2.194, 1.295, 9.906], [6.706, 0.15, 6.466], [2.934, 7.616, 5.333], [1.292, 8.655, 7.047], [1.327, 6.815, 13.857], [8.154, 0.487, 7.193], [1.854, 2.555, 6.107], [8.364, 8.766, 10.889], [3.201, 4.503, 9.331], [4.599, 9.572, 13.366], [6.792, 0.804, 12.938], [9.471, 7.399, 7.265], [5.894, 4.135, 15.292], [7.084, 4.106, 6.108], [8.949, 5.907, 14.705], [10.46, 0.877, 11.837], [5.708, 9.784, 11.012], [6.626, 7.14, 14.29], [10.009, 3.853, 5.852], [5.543, 4.683, 8.255], [7.963, 6.333, 12.192], [5.589, 4.016, 10.646], [8.775, 7.178, 11.043], [4.514, 6.477, 10.126], [9.955, 5.262, 15.847], [2.164, 1.002, 8.245], [3.143, 7.35, 10.3], [2.068, 5.464, 8.668], [0.053, 2.467, 12.194], [3.716, 0.891, 10.341], [4.505, 3.666, 14.588], [8.352, 6.4, 7.897], [6.032, 5.204, 6.781], [10.206, 9.215, 9.038], [9.499, 3.619, 21.932], [1.994, 10.48, 21.313], [2.796, 5.448, 19.621], [1.952, 9.254, 16.267], [5.002, 6.926, 18.118], [1.849, 1.836, 15.484], [3.436, 8.88, 21.762], [2.954, 5.501, 15.974], [5.284, 4.074, 18.827], [2.042, 7.293, 15.744], [10.078, 8.964, 23.576], [6.081, 4.085, 20.745], [2.024, 1.885, 23.238], [3.205, 1.843, 21.575], [2.133, 1.742, 17.408], [9.227, 4.501, 17.082], [2.44, 3.704, 15.039], [4.253, 3.662, 21.728], [8.811, 1.701, 21.727], [0.117, 10.529, 19.448], [0.138, 8.576, 19.32], [6.935, 5.036, 22.472], [6.046, 0.322, 20.644], [7.95, 4.493, 19.994], [9.89, 7.314, 21.691], [7.337, 8.026, 23.503], [6.061, 6.9, 22.551], [4.186, 8.149, 16.009], [10.004, 10.455, 21.436], [1.629, 3.836, 21.438], [2.105, 8.931, 23.392], [4.341, 1.643, 19.783], [2.616, 7.272, 11.838], [0.75, 7.206, 23.152], [1.848, 7.095, 21.453], [9.478, 1.872, 19.844], [6.187, 7.676, 19.587], [7.373, 7.79, 17.857], [2.017, 5.311, 23.461], [3.821, 5.331, 17.929], [6.993, 9.433, 15.951], [3.419, 3.305, 17.178], [6.031, 7.483, 16.3], [5.375, 9.446, 18.72], [8.844, 5.523, 21.693], [7.62, 9.444, 19.91], [9.657, 3.827, 18.924], [0.227, 6.591, 16.429], [1.254, 6.96, 19.513], [3.148, 5.456, 21.752], [0.636, 3.668, 23.132], [5.242, 6.054, 20.725], [8.507, 8.823, 22.098], [10.02, 1.703, 23.42], [7.524, 9.926, 17.922], [10.382, 5.478, 19.75], [6.799, 2.231, 21.161], [7.504, 10.616, 22.096], [3.431, 9.169, 17.96], [10.04, 5.494, 23.473], [9.419, 10.494, 17.784], [5.521, 8.671, 21.314], [7.575, 7.141, 21.061], [3.117, 8.495, 19.832], [4.066, 7.047, 22.813], [4.432, 0.304, 22.0], [0.55, 4.319, 15.136], [0.809, 2.833, 18.289], [5.196, 2.214, 17.982], [1.9, 10.597, 18.556], [6.751, 1.165, 18.617], [0.812, 10.553, 23.026], [6.522, 0.995, 15.312], [9.908, 8.573, 16.791], [2.38, 7.22, 17.8], [6.314, 2.907, 16.271], [0.898, 10.113, 14.723], [4.74, 3.781, 12.488], [3.763, 10.702, 15.008], [7.037, 2.419, 11.307], [4.017, 0.686, 17.206], [8.584, 9.719, 14.423], [10.199, 10.423, 13.076], [4.43, 7.191, 13.425]]}, "run_times": ["melt and quench of 2 cells with the learned potential PET-MAD, 64 runs (156 atoms): 2,082 to 5,046 s each on 4 vCPUs (AMD EPYC, Intel Xeon).", "r²SCAN relaxation, 124 runs (156 atoms): 103 to 966 s each on 16 vCPUs (AMD EPYC, Intel Xeon).", "HSE06 single point, 4 runs (156 atoms): 426 to 676 s each on 16 vCPUs (AMD EPYC, Intel Xeon)."]}